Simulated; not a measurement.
{"formula": "Ir2PdZn4", "space_group": "I4/mmm", "property": "optical response and colour of a metal", "method": {"name": "r²SCAN", "program": "dft", "known_error": "In our tests on 21 metals, its reflectance near 633 nm missed the measured one by 4 percentage points in the median, but by 19 to 28 in copper, TiN and AuAl₂, and in an earlier test by 38 in VN."}, "notes": ["The spectrum is that of independent particles, without local fields or spin–orbit coupling. The free electrons' damping isn't calculated, but taken as 0.1 eV. The transitions between bands are smeared by 0.1 eV, and their lifetimes, which would smooth peaks and dips, are left out.", "A reflectance is a flat surface's at normal incidence, and the colour is that of its mirror reflection in daylight. They and ε are means over polarisations. The film is free-standing and has that mean ε, and the sunlight is AM1.5G. The sphere is far smaller than the wavelength, and a value for a range is a mean over photon energy. The dip is the lowest clear local minimum from 390 to 750 nm, and its place is only rough.", "The lowest plasmon is taken as the first energy at which ε₁ rises through zero with an ε₂ under 2, or under 5 if that zero is sharp. The strongest peak of energy loss can lie far higher. Over 8 eV ε₁ often grazes zero, so the plasmon can be many eV wide, and another zero could have counted. Its energy hasn't been tested against measurement."], "structure": {"cell": {"a": 5.955, "c": 5.924}, "sites": [["Ir", "4c", 0, 0.5, 0], ["Pd", "2a", 0, 0, 0], ["Zn", "8f", 0.25, 0.25, 0.25]], "relaxed_in": "r²SCAN", "starting_structure": "a calculated one from the Alexandria database"}, "values": {"unscreened_plasma_energy_of_free_electrons_eV": 4.48, "least_unscreened_plasma_energy_over_polarisations_eV": 3.58, "polarisation_of_plasmon_and_onset": "across c", "lowest_plasmon_eV": 12.92, "interband_onset_eV": null, "reflectance_percent": {"450 nm": 46, "550 nm": 54, "633 nm": 56, "650 nm": 56}, "permittivity_at_633_nm": {"ε1": -2.7, "ε2": 16}, "dip_in_reflectance": {"wavelength_nm": 410, "reflectance_percent": 43}, "interband_ε2": {"0.5 eV": 35, "0.75 eV": 31, "1 eV": 46, "1.25 eV": 31, "1.5 eV": 19, "2 eV": 15, "3 eV": 12, "5 eV": 5.5}, "plasmonic_quality_−ε1/ε2_at_633_nm": 0.17, "colour_CIELAB": {"L*": 78, "a*": -1, "b*": 7, "C*": 7}, "sunlight_absorbed_by_an_opaque_piece_percent": 42, "daylight_through_a_10_nm_film_percent": 30, "width_of_hyperbolic_range_eV": 0.0, "absorption_of_a_small_sphere_in_water_um2_per_um3": {"400 to 700 nm": 19, "700 to 1350 nm": 5.0}, "mean_interband_ε2_from_800_to_2500_nm": 33}, "ground_state": {"method": "r²SCAN", "program": "dft", "energy_above_hull_meV_per_atom": 25, "magnetic_order": "none"}, "notes_on_the_results": {"notes": ["The free electrons' plasma energy is 4.48 eV (4.9 across c and 3.6 along c). The plasmon is given for light polarised across c, where the crystal conducts best. That polarisation's ε₁ first rises through zero at 0.69 eV, but with an ε₂ of 37 that is too damped to count as a plasmon. The lowest zero that is sharp, or has little loss, is the plasmon at 12.92 eV.", "Up to 8 eV, the mean ε₂ of the transitions between bands has local peaks of 46 at 1.0 eV, 14 at 3.2 eV and 7.0 at 5.9 eV. For light polarised across c, the ε₂ of the transitions between bands is already over 1 at 0.3 eV, the lowest energy that is looked at, so no onset is given. A clear window, in which it stays under 1 just above the plasmon, is looked for only where the plasmon lies under 5 eV.", "At 633 nm, by axis, ε is −6.9 + 15i across c and 5.9 + 17i along c. Depending on the polarisation, it reflects 60% across c and 47% along c, a contrast of 13 points.", "Between 0.5 and 5 eV, a small sphere of it in water absorbs with its most prominent peak at 4.60 eV, where its cross-section for each volume is 68 μm² per μm³ and ε is −1.9 + 6.1i for the polarisation that absorbs most. The sphere's plasmon needs ε₁ near −3.5 and a small ε₂.", "From 0.96 eV to 3.07 eV, ε₁ is negative for one polarisation and positive for another, and that is the widest of several such stretches. But to count as hyperbolic it has to be larger in size than ε₂ in both, and no such range is 0.05 eV wide. Within that stretch it comes nearest at 1.15 eV, where ε is −25 + 51i across c and 12 + 26i along c."]}, "run_times": {"this_property": ["r²SCAN single point with independent-particle optics (7 atoms, 576 k-points, 288-point k-mesh for the optics, 99 bands, k·p interpolation between the k-points): 53 s on 4 vCPUs (AMD EPYC)."]}}